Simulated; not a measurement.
{"formula": "SrMgIn2Ga", "space_group": "I-4m2", "property": "optical response and colour of a metal", "method": {"name": "r²SCAN", "program": "dft", "known_error": "In our tests on 21 metals, its reflectance near 633 nm missed the measured one by 4 percentage points in the median, but by 19 to 28 in copper, TiN and AuAl₂, and in an earlier test by 38 in VN."}, "notes": ["The spectrum is that of independent particles, without local fields or spin–orbit coupling. The free electrons' damping isn't calculated, but taken as 0.1 eV. The transitions between bands are smeared by 0.1 eV, and their lifetimes, which would smooth peaks and dips, are left out.", "A reflectance is a flat surface's at normal incidence, and the colour is that of its mirror reflection in daylight. They and ε are means over polarisations. The film is free-standing and has that mean ε, and the sunlight is AM1.5G. The sphere is far smaller than the wavelength, and a value for a range is a mean over photon energy. The dip is the lowest clear local minimum from 390 to 750 nm, and its place is only rough.", "The lowest plasmon is taken as the first energy at which ε₁ rises through zero with an ε₂ under 2, or under 5 if that zero is sharp. The strongest peak of energy loss can lie far higher. Over 8 eV ε₁ often grazes zero, so the plasmon can be many eV wide, and another zero could have counted. Its energy hasn't been tested against measurement."], "values": {"unscreened_plasma_energy_of_free_electrons_eV": 4.34, "least_unscreened_plasma_energy_over_polarisations_eV": 3.0, "polarisation_of_plasmon_and_onset": "across c", "lowest_plasmon_eV": 11.41, "interband_onset_eV": null, "reflectance_percent": {"450 nm": 59, "550 nm": 63, "633 nm": 62, "650 nm": 61}, "permittivity_at_633_nm": {"ε1": -2.3, "ε2": 32}, "dip_in_reflectance": {"wavelength_nm": 420, "reflectance_percent": 56}, "interband_ε2": {"0.5 eV": 21, "0.75 eV": 22, "1 eV": 29, "1.25 eV": 25, "1.5 eV": 29, "2 eV": 30, "3 eV": 17, "5 eV": 4.0}, "plasmonic_quality_−ε1/ε2_at_633_nm": 0.07, "colour_CIELAB": {"L*": 83, "a*": -1, "b*": 4, "C*": 4}, "sunlight_absorbed_by_an_opaque_piece_percent": 40, "daylight_through_a_10_nm_film_percent": 18, "width_of_hyperbolic_range_eV": 0.17, "absorption_of_a_small_sphere_in_water_um2_per_um3": {"400 to 700 nm": 13, "700 to 1350 nm": 4.9}, "mean_interband_ε2_from_800_to_2500_nm": 26}, "structure": {"cell": {"a": 4.59, "c": 12.422}, "sites": [["Sr", "2a", 0, 0, 0], ["Mg", "2c", 0, 0.5, 0.25], ["In", "4e", 0, 0, 0.3854], ["Ga", "2d", 0, 0.5, 0.75]], "relaxed_in": "r²SCAN", "starting_structure": "a calculated one from the Alexandria database"}, "ground_state": {"method": "r²SCAN", "program": "dft", "energy_above_hull_meV_per_atom": 49, "magnetic_order": "none"}, "notes_on_the_results": {"notes": ["The free electrons' plasma energy is 4.34 eV (4.9 across c and 3.0 along c). The plasmon is given for light polarised across c, where the crystal conducts best. That polarisation's ε₁ first rises through zero at 1.08 eV, but with an ε₂ of 15 that is too damped to count as a plasmon. The lowest zero that is sharp, or has little loss, is the plasmon at 11.41 eV.", "Up to 8 eV, the mean ε₂ of the transitions between bands has a local peak of 31 at 1.9 eV. For light polarised across c, the ε₂ of the transitions between bands is already over 1 at 0.3 eV, the lowest energy that is looked at, so no onset is given. A clear window, in which it stays under 1 just above the plasmon, is looked for only where the plasmon lies under 5 eV.", "The absorption of a small sphere of it in water has no strong, clear peak between 0.5 and 5 eV, but rises to 110 μm² per μm³ by 5 eV. The sphere's plasmon needs ε₁ near −3.5 and a small ε₂.", "From 0.60 eV to 0.77 eV the crystal is hyperbolic: ε₁ is negative for one polarisation and positive for another, and in both larger in size than ε₂. The loss matters least at 0.69 eV, where ε is −30 + 27i across c and 35 + 31i along c. Its lower end is set by the positive ε₁, and just beyond it ε is 28 + 29i along c. Its upper end is set by the negative ε₁, and just beyond it ε is −21 + 21i across c."]}, "run_times": {"this_property": ["r²SCAN single point with independent-particle optics (5 atoms, 512 k-points, 72 bands, k·p interpolation between the k-points): 57 s on 4 vCPUs (AMD EPYC)."]}}